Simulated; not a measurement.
{"series": "On fluorinated α-Al₂O₃(0001), with 10.2 F per nm², one Al atom takes one NMe₂ after another", "what_changes": "their number", "about": "These values are gathered from the members' own records, and the series may have further members that aren't given here. A pair of members is compared in the methods that have both. The methods disagree on it if two put it in opposite orders, each by more than any stated margin, and it's otherwise too close to tell if one is within that margin. Signs are counted likewise. A percentage is null where the mean size is within the margin. Agreement between methods doesn't show that they're right.", "quantities": [{"quantity": "the energy to take up the last ligand from its acid, in eV", "methods_and_checks": ["A model of a step in thermal atomic layer etching. Materials and reagents are varied systematically, so this pair needn't be a known or workable etch. Each value is the energy of its equation's right side less the left, so a large positive one is a very unfavourable step. What isn't in square brackets is a gas. Each gas is the one written molecule, though some would condense or form dimers, as those of Al and Ga do strongly. Plane-wave PAW DFT, with no zero-point terms. Learned potentials proposed the structures, r²SCAN+rVV10 converged them, and any other method is a single point on those. RPBE has no dispersion term, so can put a state that dispersion binds, as it does a large adsorbed molecule, far too high. This sort missed our check against the temperatures at which chlorosilanes and TiCl₄ begin to etch fluoride powders, which tests only an order. Over 17 cases, the energy of an atom's whole removal from one flat face in r²SCAN+rVV10 put 28 of 38 like pairs (74%) in the measured order, where the mark was 75% and chance gives 50%. Those cases rest on seven slabs, and no other ligand or sort of surface was tested. With two or more ligands on the atom, one search alone can miss a far lower form. "], "members": [{"member": "1", "note": "[surface] + HNMe₂ → [Al with 1 NMe₂] + HF. It starts from a rebuilt surface, 0.97 eV below the prepared one in r²SCAN+rVV10, in which the Al atom has moved 5.5 Å and has 3 F and 3 O as neighbours. NMe₂ is dimethylamide. Its own record lists a doubt.", "r²SCAN+rVV10": -0.09, "HSE06-D3(BJ)": -0.25, "rev-vdW-DF2": -0.13, "RPBE": 0.35, "ωB97M-V": -0.18}, {"member": "2", "note": "[Al with 1 NMe₂] + HNMe₂ → [Al with 2 NMe₂] + HF. It starts from a rebuilt surface, 0.97 eV below the prepared one in r²SCAN+rVV10, in which the Al atom has moved 5.5 Å and has 3 F and 3 O as neighbours. NMe₂ is dimethylamide. Its own record lists a doubt.", "r²SCAN+rVV10": 0.55, "HSE06-D3(BJ)": 0.38, "rev-vdW-DF2": 0.49, "RPBE": 1.08, "ωB97M-V": 0.43}, {"member": "3", "note": "[Al with 2 NMe₂] + HNMe₂ → [Al with 3 NMe₂] + HF. It starts from a rebuilt surface, 0.97 eV below the prepared one in r²SCAN+rVV10, in which the Al atom has moved 5.5 Å and has 3 F and 3 O as neighbours. NMe₂ is dimethylamide. By a learned potential, the surface with 3 NMe₂ on its Al atom and 3 F fewer is metastable by about 0.3 eV. Its own record lists a doubt.", "r²SCAN+rVV10": 1.66, "HSE06-D3(BJ)": 1.55, "rev-vdW-DF2": 1.59, "RPBE": 2.33, "ωB97M-V": 1.5}], "agreement": {"margin": 0.03, "all methods but RPBE": {"on_each_member's_sign": {"agree": 3, "disagree": 0}, "on_each_pair's_order": {"agree": 3, "disagree": 0}}, "all methods": {"on_each_member's_sign": {"agree": 2, "disagree": 1}, "on_each_pair's_order": {"agree": 3, "disagree": 0}}, "HSE06-D3(BJ) against r²SCAN+rVV10": {"on_each_member's_sign": {"agree": 3, "disagree": 0}, "on_each_pair's_order": {"agree": 3, "disagree": 0}, "mean_difference": -0.147, "mean_absolute_difference_as_percent_of_the_mean_size": 19.1, "mean_absolute_difference_in_changes_between_members_as_percent_of_their_mean_size": 3.4}, "rev-vdW-DF2 against r²SCAN+rVV10": {"on_each_member's_sign": {"agree": 3, "disagree": 0}, "on_each_pair's_order": {"agree": 3, "disagree": 0}, "mean_difference": -0.0567, "mean_absolute_difference_as_percent_of_the_mean_size": 7.4, "mean_absolute_difference_in_changes_between_members_as_percent_of_their_mean_size": 1.7}, "ωB97M-V against r²SCAN+rVV10": {"on_each_member's_sign": {"agree": 3, "disagree": 0}, "on_each_pair's_order": {"agree": 3, "disagree": 0}, "mean_difference": -0.123, "mean_absolute_difference_as_percent_of_the_mean_size": 16.1, "mean_absolute_difference_in_changes_between_members_as_percent_of_their_mean_size": 4.0}, "RPBE against r²SCAN+rVV10": {"on_each_member's_sign": {"agree": 2, "disagree": 1}, "on_each_pair's_order": {"agree": 3, "disagree": 0}, "mean_difference": 0.547, "mean_absolute_difference_as_percent_of_the_mean_size": 71.3, "mean_absolute_difference_in_changes_between_members_as_percent_of_their_mean_size": 13.1}}}, {"quantity": "the energy for the atom to leave with its ligands, in eV", "methods_and_checks": ["A model of a step in thermal atomic layer etching. Materials and reagents are varied systematically, so this pair needn't be a known or workable etch. Each value is the energy of its equation's right side less the left, so a large positive one is a very unfavourable step. What isn't in square brackets is a gas. Each gas is the one written molecule, though some would condense or form dimers, as those of Al and Ga do strongly. Plane-wave PAW DFT, with no zero-point terms. Learned potentials proposed the structures, r²SCAN+rVV10 converged them, and any other method is a single point on those. RPBE has no dispersion term, so can put a state that dispersion binds, as it does a large adsorbed molecule, far too high. This sort missed our check against the temperatures at which chlorosilanes and TiCl₄ begin to etch fluoride powders, which tests only an order. Over 17 cases, the energy of an atom's whole removal from one flat face in r²SCAN+rVV10 put 28 of 38 like pairs (74%) in the measured order, where the mark was 75% and chance gives 50%. Those cases rest on seven slabs, and no other ligand or sort of surface was tested. With two or more ligands on the atom, one search alone can miss a far lower form. "], "members": [{"member": "1", "note": "[Al with 1 NMe₂] → [vacancy] + AlF₂(NMe₂). It starts from a rebuilt surface, 0.97 eV below the prepared one in r²SCAN+rVV10, in which the Al atom has moved 5.5 Å and has 3 F and 3 O as neighbours. Its own record lists a doubt.", "r²SCAN+rVV10": 5.43, "HSE06-D3(BJ)": 5.37, "rev-vdW-DF2": 4.86, "RPBE": 3.43, "ωB97M-V": 5.35}, {"member": "2", "note": "[Al with 2 NMe₂] → [vacancy] + AlF(NMe₂)₂. It starts from a rebuilt surface, 0.97 eV below the prepared one in r²SCAN+rVV10, in which the Al atom has moved 5.5 Å and has 3 F and 3 O as neighbours. Its own record lists a doubt.", "r²SCAN+rVV10": 6.0, "HSE06-D3(BJ)": 6.04, "rev-vdW-DF2": 5.44, "RPBE": 3.53, "ωB97M-V": 6.01}, {"member": "3", "note": "[Al with 3 NMe₂] → [vacancy] + Al(NMe₂)₃. It starts from a rebuilt surface, 0.97 eV below the prepared one in r²SCAN+rVV10, in which the Al atom has moved 5.5 Å and has 3 F and 3 O as neighbours. By a learned potential, the surface with 3 NMe₂ on its Al atom and 3 F fewer is metastable by about 0.3 eV. Its own record lists a doubt.", "r²SCAN+rVV10": 5.51, "HSE06-D3(BJ)": 5.59, "rev-vdW-DF2": 4.96, "RPBE": 2.49, "ωB97M-V": 5.64}], "agreement": {"margin": 0.03, "all methods but RPBE": {"on_each_member's_sign": {"agree": 3, "disagree": 0}, "on_each_pair's_order": {"agree": 3, "disagree": 0}}, "all methods": {"on_each_member's_sign": {"agree": 3, "disagree": 0}, "on_each_pair's_order": {"agree": 2, "disagree": 1}}, "HSE06-D3(BJ) against r²SCAN+rVV10": {"on_each_member's_sign": {"agree": 3, "disagree": 0}, "on_each_pair's_order": {"agree": 3, "disagree": 0}, "mean_difference": 0.02, "mean_absolute_difference_as_percent_of_the_mean_size": 1.1, "mean_absolute_difference_in_changes_between_members_as_percent_of_their_mean_size": 24.6}, "rev-vdW-DF2 against r²SCAN+rVV10": {"on_each_member's_sign": {"agree": 3, "disagree": 0}, "on_each_pair's_order": {"agree": 3, "disagree": 0}, "mean_difference": -0.56, "mean_absolute_difference_as_percent_of_the_mean_size": 9.9, "mean_absolute_difference_in_changes_between_members_as_percent_of_their_mean_size": 3.5}, "ωB97M-V against r²SCAN+rVV10": {"on_each_member's_sign": {"agree": 3, "disagree": 0}, "on_each_pair's_order": {"agree": 3, "disagree": 0}, "mean_difference": 0.02, "mean_absolute_difference_as_percent_of_the_mean_size": 1.3, "mean_absolute_difference_in_changes_between_members_as_percent_of_their_mean_size": 36.8}, "RPBE against r²SCAN+rVV10": {"on_each_member's_sign": {"agree": 3, "disagree": 0}, "on_each_pair's_order": {"agree": 2, "disagree": 1}, "mean_difference": -2.5, "mean_absolute_difference_as_percent_of_the_mean_size": 44.2, "mean_absolute_difference_in_changes_between_members_as_percent_of_their_mean_size": 178.9}}}, {"quantity": "the energy of the whole removal from this site, in eV", "methods_and_checks": ["A model of a step in thermal atomic layer etching. Materials and reagents are varied systematically, so this pair needn't be a known or workable etch. Each value is the energy of its equation's right side less the left, so a large positive one is a very unfavourable step. What isn't in square brackets is a gas. Each gas is the one written molecule, though some would condense or form dimers, as those of Al and Ga do strongly. Plane-wave PAW DFT, with no zero-point terms. Learned potentials proposed the structures, r²SCAN+rVV10 converged them, and any other method is a single point on those. RPBE has no dispersion term, so can put a state that dispersion binds, as it does a large adsorbed molecule, far too high. This sort missed our check against the temperatures at which chlorosilanes and TiCl₄ begin to etch fluoride powders, which tests only an order. Over 17 cases, the energy of an atom's whole removal from one flat face in r²SCAN+rVV10 put 28 of 38 like pairs (74%) in the measured order, where the mark was 75% and chance gives 50%. Those cases rest on seven slabs, and no other ligand or sort of surface was tested. With two or more ligands on the atom, one search alone can miss a far lower form. "], "members": [{"member": "1", "note": "[surface] + HNMe₂ → [vacancy] + AlF₂(NMe₂) + HF. It starts from a rebuilt surface, 0.97 eV below the prepared one in r²SCAN+rVV10, in which the Al atom has moved 5.5 Å and has 3 F and 3 O as neighbours. Its own record lists a doubt.", "r²SCAN+rVV10": 5.35, "HSE06-D3(BJ)": 5.12, "rev-vdW-DF2": 4.73, "RPBE": 3.78, "ωB97M-V": 5.17}, {"member": "2", "note": "[surface] + 2 HNMe₂ → [vacancy] + AlF(NMe₂)₂ + 2 HF. It starts from a rebuilt surface, 0.97 eV below the prepared one in r²SCAN+rVV10, in which the Al atom has moved 5.5 Å and has 3 F and 3 O as neighbours. Its own record lists a doubt.", "r²SCAN+rVV10": 6.47, "HSE06-D3(BJ)": 6.17, "rev-vdW-DF2": 5.8, "RPBE": 4.97, "ωB97M-V": 6.25}, {"member": "3", "note": "[surface] + 3 HNMe₂ → [vacancy] + Al(NMe₂)₃ + 3 HF. It starts from a rebuilt surface, 0.97 eV below the prepared one in r²SCAN+rVV10, in which the Al atom has moved 5.5 Å and has 3 F and 3 O as neighbours. Its own record lists a doubt.", "r²SCAN+rVV10": 7.63, "HSE06-D3(BJ)": 7.27, "rev-vdW-DF2": 6.91, "RPBE": 6.25, "ωB97M-V": 7.38}], "agreement": {"margin": 0.03, "all methods but RPBE": {"on_each_member's_sign": {"agree": 3, "disagree": 0}, "on_each_pair's_order": {"agree": 3, "disagree": 0}}, "all methods": {"on_each_member's_sign": {"agree": 3, "disagree": 0}, "on_each_pair's_order": {"agree": 3, "disagree": 0}}, "HSE06-D3(BJ) against r²SCAN+rVV10": {"on_each_member's_sign": {"agree": 3, "disagree": 0}, "on_each_pair's_order": {"agree": 3, "disagree": 0}, "mean_difference": -0.297, "mean_absolute_difference_as_percent_of_the_mean_size": 4.6, "mean_absolute_difference_in_changes_between_members_as_percent_of_their_mean_size": 5.7}, "rev-vdW-DF2 against r²SCAN+rVV10": {"on_each_member's_sign": {"agree": 3, "disagree": 0}, "on_each_pair's_order": {"agree": 3, "disagree": 0}, "mean_difference": -0.67, "mean_absolute_difference_as_percent_of_the_mean_size": 10.3, "mean_absolute_difference_in_changes_between_members_as_percent_of_their_mean_size": 4.4}, "ωB97M-V against r²SCAN+rVV10": {"on_each_member's_sign": {"agree": 3, "disagree": 0}, "on_each_pair's_order": {"agree": 3, "disagree": 0}, "mean_difference": -0.217, "mean_absolute_difference_as_percent_of_the_mean_size": 3.3, "mean_absolute_difference_in_changes_between_members_as_percent_of_their_mean_size": 3.1}, "RPBE against r²SCAN+rVV10": {"on_each_member's_sign": {"agree": 3, "disagree": 0}, "on_each_pair's_order": {"agree": 3, "disagree": 0}, "mean_difference": -1.48, "mean_absolute_difference_as_percent_of_the_mean_size": 22.9, "mean_absolute_difference_in_changes_between_members_as_percent_of_their_mean_size": 8.3}}}, {"quantity": "the energy to take up the last ligand from another reagent, in eV", "methods_and_checks": ["A model of a step in thermal atomic layer etching. Materials and reagents are varied systematically, so this pair needn't be a known or workable etch. Each value is the energy of its equation's right side less the left, so a large positive one is a very unfavourable step. What isn't in square brackets is a gas. Each gas is the one written molecule, though some would condense or form dimers, as those of Al and Ga do strongly. Plane-wave PAW DFT, with no zero-point terms. Learned potentials proposed the structures, r²SCAN+rVV10 converged them, and any other method is a single point on those. RPBE has no dispersion term, so can put a state that dispersion binds, as it does a large adsorbed molecule, far too high. This sort missed our check against the temperatures at which chlorosilanes and TiCl₄ begin to etch fluoride powders, which tests only an order. Over 17 cases, the energy of an atom's whole removal from one flat face in r²SCAN+rVV10 put 28 of 38 like pairs (74%) in the measured order, where the mark was 75% and chance gives 50%. Those cases rest on seven slabs, and no other ligand or sort of surface was tested. With two or more ligands on the atom, one search alone can miss a far lower form. "], "members": [{"member": "1", "note": "[surface] + Ga(NMe₂)₃ → [Al with 1 NMe₂] + GaF(NMe₂)₂. It starts from a rebuilt surface, 0.97 eV below the prepared one in r²SCAN+rVV10, in which the Al atom has moved 5.5 Å and has 3 F and 3 O as neighbours. Its own record lists a doubt.", "r²SCAN+rVV10": -0.82, "HSE06-D3(BJ)": -0.93, "rev-vdW-DF2": -0.82, "RPBE": -0.56, "ωB97M-V": -0.88}, {"member": "2", "note": "[Al with 1 NMe₂] + Ga(NMe₂)₃ → [Al with 2 NMe₂] + GaF(NMe₂)₂. It starts from a rebuilt surface, 0.97 eV below the prepared one in r²SCAN+rVV10, in which the Al atom has moved 5.5 Å and has 3 F and 3 O as neighbours. Its own record lists a doubt.", "r²SCAN+rVV10": -0.19, "HSE06-D3(BJ)": -0.3, "rev-vdW-DF2": -0.2, "RPBE": 0.17, "ωB97M-V": -0.27}, {"member": "3", "note": "[Al with 2 NMe₂] + Ga(NMe₂)₃ → [Al with 3 NMe₂] + GaF(NMe₂)₂. It starts from a rebuilt surface, 0.97 eV below the prepared one in r²SCAN+rVV10, in which the Al atom has moved 5.5 Å and has 3 F and 3 O as neighbours. By a learned potential, the surface with 3 NMe₂ on its Al atom and 3 F fewer is metastable by about 0.3 eV. Its own record lists a doubt.", "r²SCAN+rVV10": 0.93, "HSE06-D3(BJ)": 0.87, "rev-vdW-DF2": 0.89, "RPBE": 1.42, "ωB97M-V": 0.8}], "agreement": {"margin": 0.03, "all methods but RPBE": {"on_each_member's_sign": {"agree": 3, "disagree": 0}, "on_each_pair's_order": {"agree": 3, "disagree": 0}}, "all methods": {"on_each_member's_sign": {"agree": 2, "disagree": 1}, "on_each_pair's_order": {"agree": 3, "disagree": 0}}, "HSE06-D3(BJ) against r²SCAN+rVV10": {"on_each_member's_sign": {"agree": 3, "disagree": 0}, "on_each_pair's_order": {"agree": 3, "disagree": 0}, "mean_difference": -0.0933, "mean_absolute_difference_as_percent_of_the_mean_size": 14.4, "mean_absolute_difference_in_changes_between_members_as_percent_of_their_mean_size": 2.9}, "rev-vdW-DF2 against r²SCAN+rVV10": {"on_each_member's_sign": {"agree": 3, "disagree": 0}, "on_each_pair's_order": {"agree": 3, "disagree": 0}, "mean_difference": -0.0167, "mean_absolute_difference_as_percent_of_the_mean_size": 2.6, "mean_absolute_difference_in_changes_between_members_as_percent_of_their_mean_size": 2.3}, "ωB97M-V against r²SCAN+rVV10": {"on_each_member's_sign": {"agree": 3, "disagree": 0}, "on_each_pair's_order": {"agree": 3, "disagree": 0}, "mean_difference": -0.09, "mean_absolute_difference_as_percent_of_the_mean_size": 13.9, "mean_absolute_difference_in_changes_between_members_as_percent_of_their_mean_size": 4.0}, "RPBE against r²SCAN+rVV10": {"on_each_member's_sign": {"agree": 2, "disagree": 1}, "on_each_pair's_order": {"agree": 3, "disagree": 0}, "mean_difference": 0.37, "mean_absolute_difference_as_percent_of_the_mean_size": 57.2, "mean_absolute_difference_in_changes_between_members_as_percent_of_their_mean_size": 13.1}}}, {"quantity": "the energy of the whole removal from this site by that reagent, in eV", "methods_and_checks": ["A model of a step in thermal atomic layer etching. Materials and reagents are varied systematically, so this pair needn't be a known or workable etch. Each value is the energy of its equation's right side less the left, so a large positive one is a very unfavourable step. What isn't in square brackets is a gas. Each gas is the one written molecule, though some would condense or form dimers, as those of Al and Ga do strongly. Plane-wave PAW DFT, with no zero-point terms. Learned potentials proposed the structures, r²SCAN+rVV10 converged them, and any other method is a single point on those. RPBE has no dispersion term, so can put a state that dispersion binds, as it does a large adsorbed molecule, far too high. This sort missed our check against the temperatures at which chlorosilanes and TiCl₄ begin to etch fluoride powders, which tests only an order. Over 17 cases, the energy of an atom's whole removal from one flat face in r²SCAN+rVV10 put 28 of 38 like pairs (74%) in the measured order, where the mark was 75% and chance gives 50%. Those cases rest on seven slabs, and no other ligand or sort of surface was tested. With two or more ligands on the atom, one search alone can miss a far lower form. "], "members": [{"member": "1", "note": "[surface] + Ga(NMe₂)₃ → [vacancy] + AlF₂(NMe₂) + GaF(NMe₂)₂. It starts from a rebuilt surface, 0.97 eV below the prepared one in r²SCAN+rVV10, in which the Al atom has moved 5.5 Å and has 3 F and 3 O as neighbours. Its own record lists a doubt.", "r²SCAN+rVV10": 4.61, "HSE06-D3(BJ)": 4.44, "rev-vdW-DF2": 4.04, "RPBE": 2.87, "ωB97M-V": 4.47}, {"member": "2", "note": "[surface] + 2 Ga(NMe₂)₃ → [vacancy] + AlF(NMe₂)₂ + 2 GaF(NMe₂)₂. It starts from a rebuilt surface, 0.97 eV below the prepared one in r²SCAN+rVV10, in which the Al atom has moved 5.5 Å and has 3 F and 3 O as neighbours. Its own record lists a doubt.", "r²SCAN+rVV10": 5.0, "HSE06-D3(BJ)": 4.8, "rev-vdW-DF2": 4.41, "RPBE": 3.14, "ωB97M-V": 4.86}, {"member": "3", "note": "[surface] + 3 Ga(NMe₂)₃ → [vacancy] + Al(NMe₂)₃ + 3 GaF(NMe₂)₂. It starts from a rebuilt surface, 0.97 eV below the prepared one in r²SCAN+rVV10, in which the Al atom has moved 5.5 Å and has 3 F and 3 O as neighbours. Its own record lists a doubt.", "r²SCAN+rVV10": 5.43, "HSE06-D3(BJ)": 5.22, "rev-vdW-DF2": 4.83, "RPBE": 3.52, "ωB97M-V": 5.29}], "agreement": {"margin": 0.03, "all methods but RPBE": {"on_each_member's_sign": {"agree": 3, "disagree": 0}, "on_each_pair's_order": {"agree": 3, "disagree": 0}}, "all methods": {"on_each_member's_sign": {"agree": 3, "disagree": 0}, "on_each_pair's_order": {"agree": 3, "disagree": 0}}, "HSE06-D3(BJ) against r²SCAN+rVV10": {"on_each_member's_sign": {"agree": 3, "disagree": 0}, "on_each_pair's_order": {"agree": 3, "disagree": 0}, "mean_difference": -0.193, "mean_absolute_difference_as_percent_of_the_mean_size": 3.9, "mean_absolute_difference_in_changes_between_members_as_percent_of_their_mean_size": 4.9}, "rev-vdW-DF2 against r²SCAN+rVV10": {"on_each_member's_sign": {"agree": 3, "disagree": 0}, "on_each_pair's_order": {"agree": 3, "disagree": 0}, "mean_difference": -0.587, "mean_absolute_difference_as_percent_of_the_mean_size": 11.7, "mean_absolute_difference_in_changes_between_members_as_percent_of_their_mean_size": 3.7}, "ωB97M-V against r²SCAN+rVV10": {"on_each_member's_sign": {"agree": 3, "disagree": 0}, "on_each_pair's_order": {"agree": 3, "disagree": 0}, "mean_difference": -0.14, "mean_absolute_difference_as_percent_of_the_mean_size": 2.8, "mean_absolute_difference_in_changes_between_members_as_percent_of_their_mean_size": 0.0}, "RPBE against r²SCAN+rVV10": {"on_each_member's_sign": {"agree": 3, "disagree": 0}, "on_each_pair's_order": {"agree": 3, "disagree": 0}, "mean_difference": -1.84, "mean_absolute_difference_as_percent_of_the_mean_size": 36.6, "mean_absolute_difference_in_changes_between_members_as_percent_of_their_mean_size": 20.7}}}]}